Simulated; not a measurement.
{"formula": "Sr2Ca2Sb2S", "space_group": "I4/mmm", "property": "electronic permittivity and Born charges", "method": {"name": "HSE06 perturbation theory, with the ions held, on the structure from r²SCAN+rVV10", "program": "dft", "known_error": "In our tests of HSE06 on 19 crystals without moments, the electronic permittivity was typically 2% from the measured one, and at worst 35% too low."}, "notes": ["The indices and the reflectance, at normal incidence, hold well below the gap and above the vibrations, and the polarisability is by Clausius and Mossotti's relation. A single permittivity is a mean over directions, and the single index and the reflectance follow from the mean electronic permittivity. The principal indices are listed lowest first, and the birefringence is their spread.", "Tensors have x along a and y in the plane of a and b, and a Born tensor is that of the atom at its site's listed position, with a row for each direction of the field.", "The structure's stability wasn't tested in HSE06.", "The values leave out spin–orbit coupling.", "The remaining notes are on the crystal's structure and ground state.", "Without spin–orbit coupling, a narrow gap in r²SCAN+rVV10 of a compound of Sb, Te, Hg or Tl can be too wide as well as too narrow.", "With spin–orbit coupling a gap in r²SCAN+rVV10 is usually too narrow, so it needn't be nearer the real one than the gap without."], "caution": "Some of these results are doubtful; see the notes after them.", "structure": {"cell": {"a": 5.161, "c": 17.11}, "sites": [["Sr", "4e", 0, 0, 0.1751], ["Ca", "4c", 0, 0.5, 0], ["Sb", "4e", 0, 0, 0.3691], ["S", "2a", 0, 0, 0]], "relaxed_in": "r²SCAN+rVV10", "starting_structure": "a calculated one from the Alexandria database"}, "values": {"electronic_permittivity": 7.74, "refractive_index": 2.78, "principal_refractive_indices": [2.711, 2.818, 2.818], "birefringence": 0.107, "reflectance_below_the_gap": 0.222, "electronic_polarisability_Å3_per_formula_unit": 37.7, "electronic_permittivity_tensor": [[7.94, 0, 0], [0, 7.94, 0], [0, 0, 7.35]], "born_charges_e": [{"site": "Sr", "mean": 2.42, "tensor": [[2.44, 0, 0], [0, 2.44, 0], [0, 0, 2.4]]}, {"site": "Ca", "mean": 2.29, "tensor": [[2.77, 0, 0], [0, 2.12, 0], [0, 0, 1.97]]}, {"site": "Sb", "mean": -3.24, "tensor": [[-3.3, 0, 0], [0, -3.3, 0], [0, 0, -3.11]]}, {"site": "S", "mean": -2.95, "tensor": [[-3.17, 0, 0], [0, -3.17, 0], [0, 0, -2.51]]}]}, "ground_state": {"method": "r²SCAN+rVV10", "program": "dft", "energy_above_hull_meV_per_atom": 22, "magnetic_order": "none"}, "notes_on_the_results": {"notes": ["Those differ slightly, which adds to the error of any difference between the runs, and can by itself fail a check.", "The field's k-mesh was a little too coarse. So HSE06's response is corrected by two thirds of the change that r²SCAN shows from that mesh to a converged one, since HSE06's electronic permittivity changed by about that share in our tests. Uncorrected, the mean electronic permittivity is 7.50.", "Where the gap without exact exchange is narrow or closed, as it is here, HSE06's electronic permittivity can be far off."]}, "run_times": {"this_property": ["HSE06 single point (7 atoms, 36 k-points): 18 s on 16 vCPUs (Intel Xeon).", "HSE06 DFPT permittivity and Born charges with their ground state (7 atoms, 36 k-points): 13 min on 16 vCPUs (Intel Xeon).", "r²SCAN DFPT permittivity and Born charges with their ground state (7 atoms, 36 k-points): 1.7 min on 4 vCPUs (Intel Xeon).", "r²SCAN DFPT permittivity and Born charges with their ground state (7 atoms, 100 k-points, further k-points of its own for the field's response): 29 s on 16 vCPUs (Intel Xeon).", "Together these used 3.8 vCPU-hours."]}}